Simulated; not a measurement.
{"formula": "C14H12ClIN2O3", "space_group": "P-1", "property": "electric field gradients and quadrupole couplings", "method": {"name": "r²SCAN+rVV10", "program": "dft", "known_error": "In our tests on 74 crystals, 83 quadrupole couplings of various elements lay typically 10% from the measured ones, and within 25% four times in five, though small ones can be far off."}, "notes": ["The gradients are for atoms at rest. Vzz is the tensor's principal value of largest size. A coupling is the size of eQVzz/h, for the isotope's tabulated quadrupole moment Q (Stone, IAEA, INDC(NDS)-0833, 2021). A site's number counts its element's sites in the structure's order.", "Spin–orbit coupling is left out, which can move the gradients at and beside I. In our tests it moved some heavy elements' by next to nothing, and Bi's in Bi₂Se₃ by over half.", "Our tests had no ²H, and no ¹⁴N in a molecule. Where water or a CH₃, NH₃ or NH₄ group turns, a measured coupling is an average, and can be far smaller.", "The remaining notes are on the crystal's structure and ground state.", "In a crystal of molecules, the gap in r²SCAN+rVV10 was typically 35 to 45% narrower than by G₀W₀ in our tests."], "caution": "Some of these results are doubtful; see the notes after them.", "values": {"sites": {"C1": {"Vzz_1e21_V_per_m2": 2.48, "asymmetry": 0.28}, "C2": {"Vzz_1e21_V_per_m2": 2.54, "asymmetry": 0.27}, "C3": {"Vzz_1e21_V_per_m2": -2.29, "asymmetry": 0.63}, "C4": {"Vzz_1e21_V_per_m2": -2.8, "asymmetry": 0.67}, "C5": {"Vzz_1e21_V_per_m2": -3.76, "asymmetry": 0.51}, "C6": {"Vzz_1e21_V_per_m2": 3.77, "asymmetry": 0.21}, "C7": {"Vzz_1e21_V_per_m2": 0.78, "asymmetry": 0.58}, "C8": {"Vzz_1e21_V_per_m2": 2.49, "asymmetry": 0.48}, "C9": {"Vzz_1e21_V_per_m2": 3.39, "asymmetry": 0.02}, "C10": {"Vzz_1e21_V_per_m2": 3.4, "asymmetry": 0.07}, "C11": {"Vzz_1e21_V_per_m2": 2.71, "asymmetry": 0.84}, "C12": {"Vzz_1e21_V_per_m2": 3.63, "asymmetry": 0.69}, "C13": {"Vzz_1e21_V_per_m2": 2.01, "asymmetry": 0.67}, "C14": {"Vzz_1e21_V_per_m2": 3.6, "asymmetry": 0.81}, "H1": {"Vzz_1e21_V_per_m2": 2.78, "asymmetry": 0.03, "isotope": "2H", "quadrupole_coupling_size_MHz": 0.192, "highest_NQR_line_MHz": 0.145}, "H2": {"Vzz_1e21_V_per_m2": 2.86, "asymmetry": 0.24, "isotope": "2H", "quadrupole_coupling_size_MHz": 0.198, "highest_NQR_line_MHz": 0.16}, "H3": {"Vzz_1e21_V_per_m2": 2.84, "asymmetry": 0.07, "isotope": "2H", "quadrupole_coupling_size_MHz": 0.196, "highest_NQR_line_MHz": 0.151}, "H4": {"Vzz_1e21_V_per_m2": 2.8, "asymmetry": 0.05, "isotope": "2H", "quadrupole_coupling_size_MHz": 0.194, "highest_NQR_line_MHz": 0.148}, "H5": {"Vzz_1e21_V_per_m2": 2.88, "asymmetry": 0.06, "isotope": "2H", "quadrupole_coupling_size_MHz": 0.199, "highest_NQR_line_MHz": 0.153}, "H6": {"Vzz_1e21_V_per_m2": 2.77, "asymmetry": 0.03, "isotope": "2H", "quadrupole_coupling_size_MHz": 0.192, "highest_NQR_line_MHz": 0.145}, "H7": {"Vzz_1e21_V_per_m2": 2.86, "asymmetry": 0.03, "isotope": "2H", "quadrupole_coupling_size_MHz": 0.198, "highest_NQR_line_MHz": 0.15}, "H8": {"Vzz_1e21_V_per_m2": 2.88, "asymmetry": 0.04, "isotope": "2H", "quadrupole_coupling_size_MHz": 0.199, "highest_NQR_line_MHz": 0.152}, "H9": {"Vzz_1e21_V_per_m2": 2.94, "asymmetry": 0.04, "isotope": "2H", "quadrupole_coupling_size_MHz": 0.203, "highest_NQR_line_MHz": 0.154}, "H10": {"Vzz_1e21_V_per_m2": 2.86, "asymmetry": 0.03, "isotope": "2H", "quadrupole_coupling_size_MHz": 0.197, "highest_NQR_line_MHz": 0.15}, "H11": {"Vzz_1e21_V_per_m2": 2.75, "asymmetry": 0.09, "isotope": "2H", "quadrupole_coupling_size_MHz": 0.19, "highest_NQR_line_MHz": 0.147}, "H12": {"Vzz_1e21_V_per_m2": 1.65, "asymmetry": 0.23, "isotope": "2H", "quadrupole_coupling_size_MHz": 0.114, "highest_NQR_line_MHz": 0.092}, "O1": {"Vzz_1e21_V_per_m2": -13.7, "asymmetry": 0.26, "isotope": "17O", "quadrupole_coupling_size_MHz": 8.48, "highest_NQR_line_MHz": 2.51}, "O2": {"Vzz_1e21_V_per_m2": -15.6, "asymmetry": 0.1, "isotope": "17O", "quadrupole_coupling_size_MHz": 9.67, "highest_NQR_line_MHz": 2.9}, "O3": {"Vzz_1e21_V_per_m2": 12.1, "asymmetry": 0.1, "isotope": "17O", "quadrupole_coupling_size_MHz": 7.52, "highest_NQR_line_MHz": 2.25}, "N1": {"Vzz_1e21_V_per_m2": -6.7, "asymmetry": 0.45, "isotope": "14N", "quadrupole_coupling_size_MHz": 3.31, "highest_NQR_line_MHz": 2.85}, "N2": {"Vzz_1e21_V_per_m2": -6.91, "asymmetry": 0.14, "isotope": "14N", "quadrupole_coupling_size_MHz": 3.42, "highest_NQR_line_MHz": 2.68}, "I": {"Vzz_1e21_V_per_m2": 111, "asymmetry": 0.04, "isotope": "127I", "quadrupole_coupling_size_MHz": 1840, "highest_NQR_line_MHz": 552}, "Cl": {"Vzz_1e21_V_per_m2": 34.5, "asymmetry": 0.14, "Vzz_axis": "towards a neighbouring C", "isotope": "35Cl", "quadrupole_coupling_size_MHz": 68.1, "highest_NQR_line_MHz": 34.2}}}, "structure": {"cell": {"a": 4.385, "b": 11.393, "c": 14.548, "alpha": 79.05, "beta": 91.75, "gamma": 88.45}, "sites": [["C", "2i", 0.0197, 0.3218, 0.4688], ["C", "2i", 0.0174, 0.1228, 0.5651], ["C", "2i", 0.0268, 0.5115, 0.1584], ["C", "2i", 0.099, 0.7256, 0.8219], ["C", "2i", 0.1137, 0.2019, 0.4875], ["C", "2i", 0.1057, 0.3231, 0.1113], ["C", "2i", 0.1643, 0.839, 0.0952], ["C", "2i", 0.1718, 0.4428, 0.1014], ["C", "2i", 0.1829, 0.8355, 0.3756], ["C", "2i", 0.1764, 0.6375, 0.4704], ["C", "2i", 0.2261, 0.6533, 0.7659], ["C", "2i", 0.2358, 0.7092, 0.0955], ["C", "2i", 0.2796, 0.7155, 0.3925], ["C", "2i", 0.4886, 0.6714, 0.3275], ["H", "2i", 0.0051, 0.128, 0.9613], ["H", "2i", 0.1018, 0.3286, 0.8098], ["H", "2i", 0.1002, 0.3818, 0.4081], ["H", "2i", 0.0704, 0.8526, 0.161], ["H", "2i", 0.0969, 0.0302, 0.5784], ["H", "2i", 0.216, 0.2704, 0.0664], ["H", "2i", 0.2646, 0.8962, 0.3154], ["H", "2i", 0.2531, 0.5447, 0.4843], ["H", "2i", 0.3289, 0.4831, 0.0501], ["H", "2i", 0.37, 0.8898, 0.0813], ["H", "2i", 0.384, 0.687, 0.7119], ["H", "2i", 0.3381, 0.4733, 0.7056], ["O", "2i", 0.389, 0.2622, 0.7364], ["O", "2i", 0.4325, 0.6753, 0.0478], ["O", "2i", 0.473, 0.4461, 0.6557], ["N", "2i", 0.0537, 0.6332, 0.1526], ["N", "2i", 0.163, 0.5379, 0.7756], ["I", "2i", 0.2286, 0.9034, 0.8067], ["Cl", "2i", 0.3517, 0.1494, 0.41]], "relaxed_in": "r²SCAN+rVV10", "starting_structure": "a measured one from the Crystallography Open Database"}, "ground_state": {"method": "r²SCAN+rVV10", "program": "dft", "energy_above_hull_meV_per_atom": 250, "magnetic_order": "none"}, "notes_on_the_results": {"notes": ["By Löwdin's projections, Cl's p orbital along the axis of Vzz holds 1.28 electrons, and the two across it 1.93 each on average. These counts move charge from anions to cations, so they compare only between sites with like neighbours, and to about 0.03 electron. In our tests such counts followed large changes of a gradient, but not always those of about 10%.", "Where the asymmetry is near 1, Vzz's sign and axis say little.", "The remaining notes are on the crystal's structure and ground state.", "Its volume ends 6% smaller than in the measured structure from which it began. The calculation leaves out thermal and zero-point expansion."]}, "run_times": {"this_property": ["r²SCAN+rVV10 single point with electric field gradients (66 atoms, 72 k-points): 30 s on 16 vCPUs (AMD EPYC).", "r²SCAN+rVV10 single point (66 atoms, 72 k-points): 81 s on 16 vCPUs (Intel Xeon).", "Together these used 30 vCPU-minutes."]}}